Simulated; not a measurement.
{"series": "Ions by the loss of CH3 from fluorinated dimethyl ethers, in the gas", "what_changes": "the number and places of the fluorines", "about": "These values are gathered from the members' own records, and the series may have further members that aren't given here. A pair of members is compared in the methods that have both. The methods disagree on it if two put it in opposite orders, each by more than any stated margin, and it's otherwise too close to tell if one is within that margin. Signs are counted likewise. A percentage is null where the mean size is within the margin. Agreement between methods doesn't show that they're right.", "quantities": [{"quantity": "the threshold at 0 K of dissociative attachment, with the electron on what is lost, in eV", "methods_and_checks": ["A threshold is the least energy that an electron has to bring for the parts at rest, with no barrier or resonance calculated, and a negative one means that the step gives out energy. Single points in PySCF, in a triple-zeta basis with diffuse functions (quadruple zeta for CCSD(T)), on ωB97X-D3(BJ) structures, with a shared spin–orbit shift and, unless the value is vertical, zero-point energy. A member may never have been made. Each ion has the lowest form that any start reached. Other isomers weren't searched for, and may lie lower. Thresholds of attachment aren't checked against measurements."], "members": [{"member": "e⁻ + Me2O → OCH3 + CH3⁻", "ωB97M-V": 3.43, "PBE0-D3(BJ)": 3.43, "r²SCAN-D4": 3.27, "B2GP-PLYP-D3(BJ)": 3.49, "CCSD(T)": 3.47}, {"member": "e⁻ + CHF2OCH3 → CHF2O + CH3⁻", "ωB97M-V": 3.83, "PBE0-D3(BJ)": 3.81, "r²SCAN-D4": 3.67, "B2GP-PLYP-D3(BJ)": 3.89, "CCSD(T)": 3.87}, {"member": "e⁻ + CF3OCH3 → CF3O + CH3⁻", "ωB97M-V": 4.06, "PBE0-D3(BJ)": 4.04, "r²SCAN-D4": 3.89, "B2GP-PLYP-D3(BJ)": 4.09, "CCSD(T)": 4.07}], "agreement": {"margin": 0.05, "all methods": {"on_each_member's_sign": {"agree": 3, "disagree": 0}, "on_each_pair's_order": {"agree": 3, "disagree": 0}}, "PBE0-D3(BJ) against ωB97M-V": {"on_each_member's_sign": {"agree": 3, "disagree": 0}, "on_each_pair's_order": {"agree": 3, "disagree": 0}, "mean_difference": -0.0133, "mean_absolute_difference_as_percent_of_the_mean_size": 0.4, "mean_absolute_difference_in_changes_between_members_as_percent_of_their_mean_size": 3.2}, "r²SCAN-D4 against ωB97M-V": {"on_each_member's_sign": {"agree": 3, "disagree": 0}, "on_each_pair's_order": {"agree": 3, "disagree": 0}, "mean_difference": -0.163, "mean_absolute_difference_as_percent_of_the_mean_size": 4.3, "mean_absolute_difference_in_changes_between_members_as_percent_of_their_mean_size": 1.6}, "B2GP-PLYP-D3(BJ) against ωB97M-V": {"on_each_member's_sign": {"agree": 3, "disagree": 0}, "on_each_pair's_order": {"agree": 3, "disagree": 0}, "mean_difference": 0.05, "mean_absolute_difference_as_percent_of_the_mean_size": 1.3, "mean_absolute_difference_in_changes_between_members_as_percent_of_their_mean_size": 4.8}, "CCSD(T) against ωB97M-V": {"on_each_member's_sign": {"agree": 3, "disagree": 0}, "on_each_pair's_order": {"agree": 3, "disagree": 0}, "mean_difference": 0.03, "mean_absolute_difference_as_percent_of_the_mean_size": 0.8, "mean_absolute_difference_in_changes_between_members_as_percent_of_their_mean_size": 4.8}}}, {"quantity": "the threshold at 0 K of dissociative ionisation, in eV", "methods_and_checks": ["A threshold is the least energy that an electron has to bring for the parts at rest, with no barrier or resonance calculated, and a negative one means that the step gives out energy. Single points in PySCF, in a triple-zeta basis with diffuse functions (quadruple zeta for CCSD(T)), on ωB97X-D3(BJ) structures, with a shared spin–orbit shift and, unless the value is vertical, zero-point energy. A member may never have been made. Each ion has the lowest form that any start reached. Other isomers weren't searched for, and may lie lower. The check that follows covers only the members that are marked as within it. On 16 measured thresholds of dissociative ionisation (of halomethanes, three hydrides and three carbonyls), ωB97M-V is off by a mean of 0.25 eV (2.1%), which passes the limit of 3% that was set beforehand, as do its trends."], "members": [{"member": "e⁻ + Me2O → OCH3⁺ (rearranged) + CH3 + 2 e⁻", "note": "OCH3⁺ has 1 stretched or broken C–H bond (1.89 Å) and 1 new O–H contact at a bonding distance (0.98 Å). So this value isn't comparable with an intact ion's.", "ωB97M-V": 10.66, "PBE0-D3(BJ)": 10.72, "r²SCAN-D4": 10.58, "B2GP-PLYP-D3(BJ)": 10.62, "CCSD(T)": 10.67}, {"member": "e⁻ + CHF2OCH3 → CHF2O⁺ (rearranged) + CH3 + 2 e⁻", "note": "CHF2O⁺ has 1 stretched or broken C–H bond (1.89 Å) and 1 new O–H contact at a bonding distance (0.98 Å). So this value isn't comparable with an intact ion's.", "ωB97M-V": 11.19, "PBE0-D3(BJ)": 11.13, "r²SCAN-D4": 10.97, "B2GP-PLYP-D3(BJ)": 11.19, "CCSD(T)": 11.28}, {"member": "e⁻ + CF3OCH3 → CF3O⁺ (much stretched) + CH3 + 2 e⁻", "note": "CF3O⁺ has 1 stretched or broken C–O bond (2.03 Å). Without the long bond, its pieces are CF3 (Hirshfeld charge +0.72) and O (Hirshfeld charge +0.28). DFT tends to favour such a sharing of the charge falsely.", "ωB97M-V": 16.88, "PBE0-D3(BJ)": 16.71, "r²SCAN-D4": 16.49, "B2GP-PLYP-D3(BJ)": 16.8, "CCSD(T)": 16.94}], "agreement": {"margin": 0.05, "all methods": {"on_each_member's_sign": {"agree": 3, "disagree": 0}, "on_each_pair's_order": {"agree": 3, "disagree": 0}}, "PBE0-D3(BJ) against ωB97M-V": {"on_each_member's_sign": {"agree": 3, "disagree": 0}, "on_each_pair's_order": {"agree": 3, "disagree": 0}, "mean_difference": -0.0567, "mean_absolute_difference_as_percent_of_the_mean_size": 0.7, "mean_absolute_difference_in_changes_between_members_as_percent_of_their_mean_size": 3.7}, "r²SCAN-D4 against ωB97M-V": {"on_each_member's_sign": {"agree": 3, "disagree": 0}, "on_each_pair's_order": {"agree": 3, "disagree": 0}, "mean_difference": -0.23, "mean_absolute_difference_as_percent_of_the_mean_size": 1.8, "mean_absolute_difference_in_changes_between_members_as_percent_of_their_mean_size": 5.0}, "B2GP-PLYP-D3(BJ) against ωB97M-V": {"on_each_member's_sign": {"agree": 3, "disagree": 0}, "on_each_pair's_order": {"agree": 3, "disagree": 0}, "mean_difference": -0.04, "mean_absolute_difference_as_percent_of_the_mean_size": 0.3, "mean_absolute_difference_in_changes_between_members_as_percent_of_their_mean_size": 1.3}, "CCSD(T) against ωB97M-V": {"on_each_member's_sign": {"agree": 3, "disagree": 0}, "on_each_pair's_order": {"agree": 3, "disagree": 0}, "mean_difference": 0.0533, "mean_absolute_difference_as_percent_of_the_mean_size": 0.4, "mean_absolute_difference_in_changes_between_members_as_percent_of_their_mean_size": 1.3}}}, {"quantity": "the threshold at 0 K of dissociative attachment, with the electron on what remains, in eV", "methods_and_checks": ["A threshold is the least energy that an electron has to bring for the parts at rest, with no barrier or resonance calculated, and a negative one means that the step gives out energy. Single points in PySCF, in a triple-zeta basis with diffuse functions (quadruple zeta for CCSD(T)), on ωB97X-D3(BJ) structures, with a shared spin–orbit shift and, unless the value is vertical, zero-point energy. A member may never have been made. Each ion has the lowest form that any start reached. Other isomers weren't searched for, and may lie lower. Thresholds of attachment aren't checked against measurements."], "members": [{"member": "e⁻ + Me2O → OCH3⁻ + CH3", "ωB97M-V": 2.02, "PBE0-D3(BJ)": 1.98, "r²SCAN-D4": 1.75, "B2GP-PLYP-D3(BJ)": 1.94, "CCSD(T)": 1.98}, {"member": "e⁻ + CHF2OCH3 → CHF2O⁻ + CH3", "ωB97M-V": 0.21, "PBE0-D3(BJ)": 0.19, "r²SCAN-D4": -0.08, "B2GP-PLYP-D3(BJ)": 0.1, "CCSD(T)": 0.19}, {"member": "e⁻ + CF3OCH3 → CF3O⁻ + CH3", "ωB97M-V": -0.34, "PBE0-D3(BJ)": -0.35, "r²SCAN-D4": -0.6, "B2GP-PLYP-D3(BJ)": -0.45, "CCSD(T)": -0.36}], "agreement": {"margin": 0.05, "all methods": {"on_each_member's_sign": {"agree": 2, "disagree": 1}, "on_each_pair's_order": {"agree": 3, "disagree": 0}}, "PBE0-D3(BJ) against ωB97M-V": {"on_each_member's_sign": {"agree": 3, "disagree": 0}, "on_each_pair's_order": {"agree": 3, "disagree": 0}, "mean_difference": -0.0233, "mean_absolute_difference_as_percent_of_the_mean_size": 2.7, "mean_absolute_difference_in_changes_between_members_as_percent_of_their_mean_size": 1.3}, "r²SCAN-D4 against ωB97M-V": {"on_each_member's_sign": {"agree": 2, "disagree": 1}, "on_each_pair's_order": {"agree": 3, "disagree": 0}, "mean_difference": -0.273, "mean_absolute_difference_as_percent_of_the_mean_size": 31.9, "mean_absolute_difference_in_changes_between_members_as_percent_of_their_mean_size": 1.3}, "B2GP-PLYP-D3(BJ) against ωB97M-V": {"on_each_member's_sign": {"agree": 3, "disagree": 0}, "on_each_pair's_order": {"agree": 3, "disagree": 0}, "mean_difference": -0.1, "mean_absolute_difference_as_percent_of_the_mean_size": 11.7, "mean_absolute_difference_in_changes_between_members_as_percent_of_their_mean_size": 1.3}, "CCSD(T) against ωB97M-V": {"on_each_member's_sign": {"agree": 3, "disagree": 0}, "on_each_pair's_order": {"agree": 3, "disagree": 0}, "mean_difference": -0.0267, "mean_absolute_difference_as_percent_of_the_mean_size": 3.1, "mean_absolute_difference_in_changes_between_members_as_percent_of_their_mean_size": 0.8}}}]}